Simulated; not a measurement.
{"formula": "GdYZr2Sb2", "space_group": "I4mm", "property": "relaxed structure and formation energy", "method": {"name": "r²SCAN+rVV10", "program": "dft"}, "notes": ["A learned potential took the relaxation's first steps, and DFT finished it. No distortion of lower symmetry was looked for, except any that an order of spins or orbitals brings, so the crystal may be unstable against one.", "The values with spin–orbit coupling rest on a further run, with no atom moved and the spins started along c. All the others leave it out.", "The hull is built from a list of measured and predicted phases of these elements, in the same method. Most of those were relaxed by a learned potential and then loosely by DFT, which in a few left the potential's cell as it was.", "In our tests the cohesive energies of 22 transition metals missed by 0.4 eV per atom on average, and a compound carries its elements' errors in proportion.", "The states at the Fermi level are averaged over about 0.1 eV.", "A label such as Sb1 counts that element's sites, in the structure's order.", "Our list of phases has no other structure of this formula, so none was compared."], "caution": "Some of these results are doubtful; see the notes after them.", "structure": {"cell": {"a": 4.263, "c": 16.744}, "sites": [["Gd", "2a", 0, 0, 0], ["Y", "2a", 0, 0, 0.3558], ["Zr", "4b", 0, 0.5, 0.1785], ["Sb", "2a", 0, 0, 0.5478], ["Sb", "2a", 0, 0, 0.8091]], "relaxed_in": "r²SCAN+rVV10", "before_relaxation": {"source": "a calculated one from the Open Quantum Materials Database", "space_group": "I4mm", "cell": {"a": 4.281, "c": 16.711}, "sites": [["Gd", "2a", 0, 0, 0], ["Y", "2a", 0, 0, 0.3543], ["Zr", "4b", 0, 0.5, 0.1775], ["Sb", "2a", 0, 0, 0.545], ["Sb", "2a", 0, 0, 0.8098]]}}, "values": {"formation_energy_eV_per_atom": -0.951, "energy_above_hull_meV_per_atom": 8, "cohesive_energy_eV_per_atom": 5.31, "band_gap_eV": 0.0, "states_at_fermi_level_per_eV_per_atom": 0.67, "unenhanced_sommerfeld_coefficient_mJ_per_K2_per_mol_of_atoms": 1.57, "density_g_per_cm3": 7.34, "volume_Å3_per_atom": 25.36, "magnetic_order": "antiferromagnetic", "kind_of_order_is_decided_in_this_method": false, "net_moment_μB_per_formula_unit": 0.0, "formation_energy_with_spin_orbit_eV_per_atom": -0.951, "band_gap_with_spin_orbit_eV": 0.0, "states_at_fermi_level_with_spin_orbit_per_eV_per_atom": 0.67, "dimensions_of_bonding": 3, "is_polar": true, "nearest_neighbours_Å": {"Zr–Zr": 3.01, "Zr–Sb": 3.05, "Y–Sb": 3.11, "Gd–Sb": 3.12}, "neighbours": {"Gd": "5 Sb (4 at 3.12 and 1 at 3.20 Å), 4 Zr at 3.67 Å and 4 Y at 3.86 Å", "Y": "5 Sb (4 at 3.11 and 1 at 3.22 Å), 4 Zr at 3.65 Å and 4 Gd at 3.86 Å", "Zr": "4 Zr at 3.01 Å, 4 Sb at 3.05 Å, 2 Y at 3.65 Å and 2 Gd at 3.67 Å [distorted cuboctahedron]", "Sb1": "4 Zr at 3.05 Å, 4 Gd at 3.12 Å and 1 Y at 3.22 Å", "Sb2": "4 Zr at 3.05 Å, 4 Y at 3.11 Å and 1 Gd at 3.20 Å"}, "lowest_mixture_of_other_formulas": [{"formula": "GdZrSb", "space_group": "I4/mmm", "share_of_atoms": 0.5, "formation_energy_eV_per_atom": -0.945, "structure_is_from": "the Materials Project"}, {"formula": "YZrSb", "space_group": "P4/nmm", "share_of_atoms": 0.5, "formation_energy_eV_per_atom": -0.972, "structure_is_from": "OQMD"}], "energy_above_that_mixture_meV_per_atom": 8}, "notes_on_the_results": {"notes": ["The formation energy is relative to ferromagnetic hcp Gd, hcp Y (ferromagnetic in r²SCAN+rVV10, unlike the real metal; the moments lower that metal by about 40 meV per Y atom), ω-Zr (lower in r²SCAN+rVV10 than its usual form) and rhombohedral Sb.", "The magnetic order is undecided, since the lowest states are too close to rank with confidence.", "r²SCAN+rVV10 can choose the wrong magnetic order in a metal."], "on_the_method": {"known_error": "On compounds with a large volume per atom in our tests, it missed measured formation enthalpies by 0.06 eV per atom and volumes by 1.7% on average. Its competing phases and elements may have used any of our builds. Put on one zero, their energies agreed within 0.13 meV per atom in nine of ten, but about one magnetic run in fifty ended in another state."}}, "run_times": {"relaxation_and_ground_state": ["The learned potential PET-OMat, first guess at the structure, which DFT may not use (6 atoms): 11 s on 4 vCPUs (AMD EPYC).", "r²SCAN+rVV10 single point, 7 runs (spin-polarised): from 7 s (6 atoms, 64 k-points) to 34 s (6 atoms, 576 k-points) on 4 vCPUs (AMD EPYC), summing to 1.9 min.", "r²SCAN+rVV10 single point, 4 runs (spin-polarised): from 10 s (12 atoms, 288 k-points) to 84 s (24 atoms, 128 k-points, light settings) on 16 vCPUs, summing to 2.7 min.", "r²SCAN+rVV10 relaxation (6 atoms, 243 k-points, spin-polarised, 5 steps): 16 s on 16 vCPUs (Intel Xeon).", "r²SCAN+rVV10 single point with band energies (12 atoms, 288 k-points, bands at 100 k-points, spin-polarised): 42 s on 16 vCPUs (Intel Xeon).", "r²SCAN+rVV10 single point with density of states (12 atoms, 98 k-points, 784-point k-mesh for the density of states, spin-polarised): 96 s on 16 vCPUs (Intel Xeon).", "r²SCAN+rVV10+SOC single point with density of states (12 atoms, 98 k-points, 784-point k-mesh for the density of states): 91 s on 16 vCPUs (Intel Xeon).", "Together these used 1.9 vCPU-hours."]}}